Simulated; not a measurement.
{"formula": "Ca2Ni4AsP3", "space_group": "P-4m2", "property": "relaxed structure and formation energy", "method": {"name": "r²SCAN", "program": "dft", "known_error": "On compounds other than oxides and halides in our tests, it missed measured formation enthalpies by 0.06 eV per atom and volumes by 1.6% on average. Its competing phases and elements may have used any of our builds. Put on one zero, their energies agreed within 0.13 meV per atom in nine of ten, but about one magnetic run in fifty ended in another state."}, "notes": ["A learned potential took the relaxation's first steps, and DFT finished it. No distortion of lower symmetry was looked for, except any that an order of spins or orbitals brings, so the crystal may be unstable against one.", "The hull is built from a list of measured and predicted phases of these elements, in the same method. Most of those were relaxed by a learned potential and then loosely by DFT, which in a few left the potential's cell as it was.", "In our tests the cohesive energies of 22 transition metals missed by 0.4 eV per atom on average, and a compound carries its elements' errors in proportion.", "The states at the Fermi level are averaged over about 0.1 eV.", "A label such as Ni1 counts that element's sites, in the structure's order.", "Our list of phases has no other structure of this formula, so none was compared."], "values": {"formation_energy_eV_per_atom": -0.82, "energy_above_hull_meV_per_atom": 70, "cohesive_energy_eV_per_atom": 4.4, "band_gap_eV": 0.0, "states_at_fermi_level_per_eV_per_atom": 0.56, "unenhanced_sommerfeld_coefficient_mJ_per_K2_per_mol_of_atoms": 1.32, "density_g_per_cm3": 5.43, "volume_Å3_per_atom": 14.77, "magnetic_order": "none", "dimensions_of_bonding": 3, "is_polar": false, "nearest_neighbours_Å": {"Ni–P": 2.27, "Ni–As": 2.32, "Ca–P": 3.02}, "neighbours": {"Ca": "6 P (4 at 3.02 and 2 at 3.08 Å), 8 Ni (4 at 3.04 and 4 at 3.05 Å) and 2 As at 3.08 Å [1 more P at 3.49 Å]", "Ni1 and Ni2": "4 P at 2.33 Å and 4 Ni at 2.82 Å [NiP₄ tetrahedron, angles 105 to 118°]", "Ni3": "3 P (1 at 2.27 and 2 at 2.32 Å) and 2 As at 2.32 Å [distorted NiP₃As₂ square pyramid]", "As": "4 Ni at 2.32 Å and 4 Ca at 3.08 Å", "P1": "4 Ni at 2.32 Å and 4 Ca at 3.08 Å", "P2": "5 Ni (1 at 2.27 and 4 at 2.33 Å) and 4 Ca at 3.02 Å"}, "shortest_distances_of_other_pairs_Å": {"Ca–Ca": 3.99}, "lowest_mixture_of_other_formulas": [{"formula": "CaNi2P2", "space_group": "I4/mmm", "share_of_atoms": 0.429, "formation_energy_eV_per_atom": -0.927, "structure_is_from": "the Materials Project"}, {"formula": "CaNi5P3", "space_group": "Cmcm", "share_of_atoms": 0.386, "formation_energy_eV_per_atom": -0.77, "structure_is_by_analogy": true}, {"formula": "CaAs", "space_group": "P-62m", "share_of_atoms": 0.143, "formation_energy_eV_per_atom": -1.288, "structure_is_from": "the Materials Project"}, {"formula": "NiAs2", "space_group": "Pnnm", "share_of_atoms": 0.043, "formation_energy_eV_per_atom": -0.28, "structure_is_from": "the Materials Project"}], "energy_above_that_mixture_meV_per_atom": 70}, "structure": {"cell": {"a": 3.986, "c": 9.294}, "sites": [["Ca", "2g", 0, 0.5, 0.2468], ["Ni", "1a", 0, 0, 0], ["Ni", "1b", 0.5, 0.5, 0], ["Ni", "2g", 0, 0.5, 0.627], ["As", "1c", 0.5, 0.5, 0.5], ["P", "1d", 0, 0, 0.5], ["P", "2g", 0, 0.5, 0.871]], "relaxed_in": "r²SCAN", "before_relaxation": {"source": "a calculated one from the Alexandria database", "space_group": "P-4m2", "cell": {"a": 4.027, "c": 9.325}, "sites": [["Ca", "2g", 0, 0.5, 0.2457], ["Ni", "1a", 0, 0, 0], ["Ni", "1b", 0.5, 0.5, 0], ["Ni", "2g", 0, 0.5, 0.629], ["As", "1c", 0.5, 0.5, 0.5], ["P", "1d", 0, 0, 0.5], ["P", "2g", 0, 0.5, 0.872]]}}, "notes_on_the_results": {"notes": ["Through its 2 As and 6 P, Ca shares faces with 4 Ca and 5 Ni, edges with 4 Ca and 4 Ni, and corners with 4 Ca and 12 Ni. Through their 4 P, Ni1 and Ni2 each share edges with 4 Ca and 4 Ni, and corners with 8 Ca and 8 Ni (Ni–P–Ni 118 to 121°). Through its 2 As and 3 P, Ni3 shares faces with 5 Ca, edges with 4 Ni, and corners with 4 Ca and 8 Ni (Ni–As/P–Ni 119 to 121°).", "The formation energy is relative to fcc Ca, ferromagnetic fcc Ni, black As (not its usual form) and black P (measured enthalpies usually start from red P or else from white P, which lies higher).", "No lower state came from starting with parallel or opposed spins."]}, "run_times": {"relaxation_and_ground_state": ["The learned potential PET-OMat, first guess at the structure, which DFT may not use (10 atoms): 7 s on 4 vCPUs (AMD EPYC).", "r²SCAN single point, 7 runs (10 atoms): from 9 s (256 k-points, light settings) to 24 s (256 k-points, spin-polarised, light settings) on 4 vCPUs (AMD EPYC), summing to 1.9 min.", "r²SCAN single point, 3 runs (20 atoms, 128 k-points, spin-polarised, light settings): 15 to 25 s each on 16 vCPUs (AMD EPYC), summing to 60 s.", "r²SCAN relaxation (10 atoms, 256 k-points, 5 steps): 17 s on 4 vCPUs (AMD EPYC).", "r²SCAN single point with band energies (10 atoms, 294 k-points, bands at 160 k-points): 17 s on 16 vCPUs (AMD EPYC).", "Together these used 30 vCPU-minutes."]}}